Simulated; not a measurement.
{"material": "amorphous SiO₂/largely crystalline HfO₂ with an oxide layer of 50% La and 50% Lu, at 3.6×10¹⁴ cations/cm²", "family": "thinner and thicker dipole layers between amorphous silica and largely crystalline hafnia", "design": {"dopant": "Lu", "codopant": "La", "share": 50, "cations": 4}, "added_cations_1e14_per_cm2": {"La": 1.81, "Lu": 1.81}, "method": "Learned potentials made this structure. NEP89 quenched the two films, and PET-MAD relaxed them, and then, with every mass set to 25 u, melted the middle of the stack at 5000 K, held it at 3200 K for 4.5 ps, cooled it to 1400 K in 9 ps and then to 100 K, and relaxed it. r²SCAN at 500 eV (PAW, Γ point, dipole correction) then relaxed it for up to 12 steps, towards 0.12 eV/Å. Atoms tagged 0 stayed where the potentials put them, and those tagged 2 moved as one body. The undoped stacks' and crystalline oxides' values were calculated beforehand in the DFT code, with the same PAW files. A threshold shift is the vacuum step of a blank, which is the same stack with a layer of HfO₂, less this stack's. The blank's layer has as many cations as this one. What HSE06 adds to the blank is taken from a blank with eight. No cell was tested for whether bonds still join the silica to the hafnia.", "check_against_measurements": "At this dose the method failed its check. With La, Al and Y, mean shifts from the blank were 0.165 V off, where predicting no shift gives 0.166, though the three came out in the measured order. From the stack with no layer, which wasn't the check's zero, they were 0.05 V off. The measured values were interpolated or scaled from other doses, and the other elements and quantities are unchecked at this one. Measured with La alone, in other stacks: −55 mV for each 10¹⁴/cm² (Suarez-Segovia et al., IEEE Electron Device Letters), and −0.35 V from a cap of unknown dose (Sato et al., VLSI Symposium 2008). No measured shift was compared for Lu.", "limits": "There is no silicon channel, gate metal or fixed charge, and the layer was put at the interface by hand. The potentials have no explicit long-range electrostatics. PET-MAD's energies favour large dipoles more than r²SCAN's do, so it probably exaggerates differences between layers. The slab's free faces can set its gap. The melt's height is fixed by an assumed volume for each oxide, which the added thickness mostly repeats.", "note": "This is one small glass. Its step scatters from glass to glass by 0.6 to 1.2 V, depending on the layer, so only the mean of many is a prediction. A state's shares are as the DFT code divides it among the atoms, and another division would give other shares.", "zero_of_the_shifts": "The blank only adds HfO₂ to HfO₂, which should shift nothing, yet its vacuum step lies 0.21 ± 0.05 V from that of the stack with no layer, for an unknown cause. So the zero of these shifts is unsure by about that much, and those from the blank were mostly more negative than the measured ones.", "threshold_shift_of_all_cells_V": {"mean": -0.319, "standard_error": 0.07, "cells": 128, "mean_from_the_stack_with_no_layer": -0.106}, "r2SCAN": {"vacuum_step_hafnia_less_silica_eV": -0.673, "slab_gap_eV": 4.339, "highest_filled_state_shares": {"O": 0.95, "Si": 0.0, "Hf": 0.05, "La": 0.0, "Lu": 0.0}, "lowest_empty_state_shares": {"O": 0.45, "Si": 0.02, "Hf": 0.52, "La": 0.01, "Lu": 0.0}, "threshold_shift_V": -0.774, "largest_force_left_eV_per_angstrom": 0.107, "dopants": {"La": {"effective_coordination_number": 5.97, "oxygen_bond_angstrom": 2.45, "share_of_its_oxygens_on_Si": 0.38, "share_of_its_oxygens_on_Hf": 0.62}, "Lu": {"effective_coordination_number": 4.77, "oxygen_bond_angstrom": 2.157, "share_of_its_oxygens_on_Si": 0.45, "share_of_its_oxygens_on_Hf": 0.64}}, "Si_O_Si_bridges": 44, "oxygens_on_one_Si": 8, "O_O_bonds": 0}, "structure_from_the_learned_potentials": {"cell_angstrom": [10.5, 10.5, 28.0], "elements": "O Si O O O O Si O O O Si O O Si O O Si Si Si O O Si O O O Si Si O Si O O O Si O O Si Si O O Si O Si O Si O O O O Si Si O O Si O O Si O O Si O O O O O O O Si O O O Si O O O Hf O O O O O Hf O O Hf O O Hf O O O Hf O O O Hf O O O Hf O Hf O O O O O O O O O O O Hf O O Hf Hf Hf O O Hf O O Hf Hf Hf Hf Hf Hf Hf O O O Hf Hf Hf O O O O O O Hf O La O O O Lu O La Lu O O", "tags": "0100100010110011011101001011001101001001100010000001001000010111011011111122122211121122122121122121112221121222221121222221212221111111211112121111111111", "positions_angstrom": [[7.891, 5.193, 6.476], [9.342, 1.74, 10.502], [6.822, 0.282, 8.206], [1.609, 0.13, 8.156], [1.802, 1.578, 10.469], [0.536, 1.276, 6.034], [8.693, 3.921, 7.14], [8.406, 7.182, 8.177], [3.203, 9.09, 12.18], [0.491, 7.145, 8.069], [9.051, 4.552, 10.251], [7.82, 1.812, 9.998], [2.058, 3.404, 5.526], [9.74, 7.282, 9.116], [9.736, 6.032, 10.229], [7.085, 8.853, 10.013], [4.563, 2.6, 8.414], [4.364, 9.05, 11.132], [3.517, 5.109, 11.813], [7.572, 4.487, 10.88], [5.439, 8.671, 7.909], [9.772, 9.362, 11.612], [3.94, 5.146, 5.387], [1.858, 6.798, 5.796], [3.111, 5.569, 10.28], [4.308, 0.776, 6.086], [6.258, 5.387, 10.88], [0.461, 9.3, 12.646], [6.03, 9.64, 9.059], [7.02, 7.79, 6.003], [5.665, 8.865, 12.201], [3.616, 1.314, 12.351], [7.302, 1.797, 8.472], [9.891, 8.598, 10.122], [4.41, 7.724, 5.641], [0.564, 7.515, 6.473], [7.048, 8.295, 11.528], [9.622, 7.086, 5.845], [4.414, 2.258, 5.337], [3.088, 2.3, 11.196], [9.468, 0.495, 11.504], [1.221, 1.483, 8.958], [6.127, 2.892, 8.512], [3.434, 6.524, 6.123], [5.126, 4.664, 11.776], [3.928, 3.719, 7.46], [5.436, 10.142, 5.728], [4.317, 1.161, 7.677], [8.194, 6.815, 6.597], [3.628, 3.622, 5.871], [8.135, 2.38, 7.188], [3.399, 6.154, 13.01], [0.884, 2.815, 6.455], [3.536, 6.479, 7.733], [10.129, 1.381, 9.143], [1.424, 10.497, 6.534], [8.848, 4.271, 8.701], [2.868, 0.084, 5.798], [5.616, 8.594, 6.292], [9.795, 3.264, 10.961], [0.703, 9.109, 6.216], [6.818, 6.719, 11.617], [2.732, 3.685, 11.991], [4.889, 10.211, 10.091], [10.112, 3.799, 6.367], [4.02, 2.634, 9.92], [4.074, 6.419, 9.279], [1.507, 2.741, 7.971], [5.584, 5.762, 9.431], [8.4, 8.693, 12.314], [0.991, 2.13, 15.594], [4.192, 7.828, 10.081], [4.773, 6.234, 16.906], [6.478, 6.171, 14.766], [10.008, 0.677, 21.134], [8.261, 10.061, 20.847], [6.715, 0.85, 14.955], [6.509, 9.739, 22.658], [8.26, 7.337, 20.655], [8.256, 2.087, 20.647], [8.25, 2.064, 15.384], [2.338, 1.735, 14.786], [7.001, 3.5, 14.931], [4.758, 8.591, 22.236], [6.54, 8.703, 15.333], [4.438, 9.036, 17.319], [1.257, 8.593, 22.239], [1.257, 4.814, 20.849], [6.53, 6.263, 19.071], [4.758, 10.062, 20.844], [8.257, 3.338, 22.233], [3.471, 3.628, 18.482], [8.259, 4.812, 20.847], [1.217, 6.172, 16.934], [10.039, 5.049, 16.69], [3.009, 2.046, 22.603], [3.013, 7.297, 22.612], [4.43, 3.977, 15.699], [6.508, 5.926, 21.138], [9.929, 8.607, 19.013], [8.09, 7.211, 15.248], [0.951, 0.87, 16.689], [4.756, 4.814, 20.848], [6.505, 7.298, 22.606], [6.507, 2.046, 22.601], [4.703, 1.063, 16.665], [9.955, 6.002, 18.793], [4.754, 7.338, 20.652], [1.482, 9.055, 17.572], [4.756, 2.087, 20.647], [10.004, 2.045, 22.606], [1.257, 10.062, 20.846], [3.008, 0.677, 21.132], [1.255, 7.34, 20.657], [7.976, 6.029, 16.936], [6.193, 4.772, 16.302], [8.259, 8.59, 22.238], [8.085, 2.094, 18.554], [3.007, 9.739, 22.659], [1.254, 2.09, 20.649], [4.756, 3.338, 22.233], [10.01, 9.737, 22.662], [10.005, 7.295, 22.615], [10.075, 10.022, 17.594], [10.007, 5.928, 21.141], [1.12, 7.349, 18.567], [1.256, 3.34, 22.235], [6.51, 0.675, 21.131], [3.007, 5.928, 21.14], [8.256, 7.405, 18.537], [1.08, 3.633, 16.255], [9.009, 8.454, 16.659], [8.244, 0.659, 16.97], [2.934, 10.372, 16.92], [4.67, 2.149, 18.539], [4.952, 7.439, 18.507], [6.507, 4.486, 22.661], [6.481, 0.916, 18.956], [3.229, 0.711, 18.836], [9.749, 0.903, 18.999], [3.019, 6.587, 18.912], [10.007, 4.486, 22.663], [6.296, 10.095, 16.703], [3.006, 4.486, 22.663], [4.797, 2.17, 14.386], [10.128, 1.948, 14.698], [6.744, 8.698, 18.223], [8.965, 3.236, 17.021], [2.973, 4.899, 17.021], [3.107, 9.581, 15.001], [4.525, 7.703, 14.303], [2.105, 10.421, 13.322], [6.427, 3.294, 17.859], [9.597, 5.898, 14.996]]}, "structure_after_r2SCAN": {"cell_angstrom": [10.5, 10.5, 28.0], "elements": "O Si O O O O Si O O O Si O O Si O O Si Si Si O O Si O O O Si Si O Si O O O Si O O Si Si O O Si O Si O Si O O O O Si Si O O Si O O Si O O Si O O O O O O O Si O O O Si O O O Hf O O O O O Hf O O Hf O O Hf O O O Hf O O O Hf O O O Hf O Hf O O O O O O O O O O O Hf O O Hf Hf Hf O O Hf O O Hf Hf Hf Hf Hf Hf Hf O O O Hf Hf Hf O O O O O O Hf O La O O O Lu O La Lu O O", "tags": "0100100010110011011101001011001101001001100010000001001000010111011011111122122211121122122121122121112221121222221121222221212221111111211112121111111111", "positions_angstrom": [[7.891, 5.193, 6.476], [9.33, 1.729, 10.497], [6.822, 0.282, 8.206], [1.609, 0.13, 8.156], [1.757, 1.597, 10.479], [0.536, 1.276, 6.034], [8.693, 3.921, 7.14], [8.406, 7.182, 8.177], [2.979, 9.173, 11.928], [0.491, 7.145, 8.069], [9.026, 4.55, 10.258], [7.809, 1.802, 10.0], [2.058, 3.404, 5.526], [9.74, 7.282, 9.116], [9.721, 6.025, 10.22], [7.083, 8.904, 10.031], [4.563, 2.6, 8.414], [4.235, 9.058, 11.018], [3.433, 5.142, 11.78], [7.532, 4.457, 10.87], [5.439, 8.671, 7.909], [9.648, 9.316, 11.634], [3.94, 5.146, 5.387], [1.858, 6.798, 5.796], [3.051, 5.53, 10.228], [4.308, 0.776, 6.086], [6.219, 5.368, 10.868], [0.29, 9.194, 12.701], [6.03, 9.64, 9.059], [7.02, 7.79, 6.003], [5.492, 8.814, 12.114], [3.646, 1.285, 12.191], [7.302, 1.797, 8.472], [9.807, 8.582, 10.143], [4.41, 7.724, 5.641], [0.564, 7.515, 6.473], [6.913, 8.296, 11.51], [9.622, 7.086, 5.845], [4.414, 2.258, 5.337], [3.066, 2.325, 11.142], [9.444, 0.462, 11.486], [1.221, 1.483, 8.958], [6.127, 2.892, 8.512], [3.434, 6.524, 6.123], [5.058, 4.715, 11.787], [3.928, 3.719, 7.46], [5.436, 10.142, 5.728], [4.317, 1.161, 7.677], [8.194, 6.815, 6.597], [3.628, 3.622, 5.871], [8.135, 2.38, 7.188], [3.201, 6.198, 12.924], [0.884, 2.815, 6.455], [3.536, 6.479, 7.733], [10.126, 1.377, 9.138], [1.424, 10.497, 6.534], [8.848, 4.271, 8.701], [2.868, 0.084, 5.798], [5.616, 8.594, 6.292], [9.767, 3.251, 10.963], [0.703, 9.109, 6.216], [6.82, 6.719, 11.514], [2.725, 3.674, 11.988], [4.839, 10.21, 10.017], [10.112, 3.799, 6.367], [3.984, 2.684, 9.887], [4.046, 6.375, 9.263], [1.507, 2.741, 7.971], [5.543, 5.703, 9.412], [8.235, 8.704, 12.378], [0.694, 2.382, 15.142], [4.155, 7.797, 10.017], [4.443, 6.556, 16.427], [6.224, 6.431, 14.368], [9.676, 0.921, 20.668], [7.928, 10.305, 20.381], [6.436, 1.104, 14.568], [6.176, 9.983, 22.192], [7.927, 7.581, 20.189], [7.924, 2.332, 20.181], [7.971, 2.32, 14.965], [2.038, 1.948, 14.353], [6.727, 3.774, 14.576], [4.425, 8.836, 21.77], [6.243, 8.95, 15.01], [4.125, 9.316, 16.942], [0.924, 8.837, 21.773], [0.924, 5.059, 20.383], [6.198, 6.484, 18.578], [4.425, 10.306, 20.378], [7.925, 3.582, 21.767], [3.127, 3.893, 18.063], [7.926, 5.056, 20.381], [0.89, 6.455, 16.454], [9.733, 5.314, 16.218], [2.676, 2.29, 22.137], [2.68, 7.541, 22.146], [4.17, 4.26, 15.366], [6.175, 6.17, 20.672], [9.602, 8.853, 18.565], [7.84, 7.502, 14.753], [0.631, 1.141, 16.257], [4.423, 5.058, 20.382], [6.172, 7.542, 22.14], [6.174, 2.29, 22.135], [4.386, 1.337, 16.262], [9.646, 6.247, 18.343], [4.421, 7.583, 20.186], [1.176, 9.327, 17.173], [4.423, 2.332, 20.181], [9.672, 2.289, 22.14], [0.925, 10.307, 20.38], [2.675, 0.921, 20.666], [0.922, 7.585, 20.191], [7.721, 6.289, 16.48], [5.936, 5.076, 15.928], [7.927, 8.835, 21.772], [7.783, 2.346, 18.11], [2.674, 9.983, 22.193], [0.922, 2.334, 20.183], [4.424, 3.582, 21.767], [9.677, 9.982, 22.196], [9.672, 7.54, 22.149], [9.765, 10.271, 17.158], [9.675, 6.172, 20.675], [0.797, 7.597, 18.109], [0.923, 3.585, 21.769], [6.177, 0.919, 20.665], [2.674, 6.173, 20.674], [7.943, 7.649, 18.072], [0.793, 3.891, 15.784], [8.718, 8.714, 16.203], [7.95, 0.916, 16.544], [2.606, 10.662, 16.556], [4.362, 2.446, 18.096], [4.637, 7.708, 18.08], [6.174, 4.731, 22.195], [6.164, 1.158, 18.48], [2.908, 0.996, 18.421], [9.437, 1.146, 18.556], [2.695, 6.815, 18.447], [9.674, 4.73, 22.197], [5.992, 10.377, 16.337], [2.673, 4.731, 22.197], [4.574, 2.468, 14.054], [9.832, 2.216, 14.243], [6.433, 8.944, 17.825], [8.676, 3.486, 16.592], [2.645, 5.152, 16.584], [2.811, 9.788, 14.705], [4.194, 7.867, 14.233], [1.884, 10.555, 13.038], [6.128, 3.557, 17.456], [9.307, 6.145, 14.523]]}, "run_times": ["melt and quench of 2 cells with the learned potential PET-MAD, 64 runs (154 atoms): 2,233 to 4,545 s each on 4 vCPUs (AMD EPYC, Intel Xeon).", "r²SCAN relaxation, 128 runs (154 atoms): 103 to 852 s each on 16 vCPUs (AMD EPYC, Intel Xeon).", "HSE06 single point, 4 runs (154 atoms): 422 to 694 s each on 16 vCPUs (AMD EPYC)."]}